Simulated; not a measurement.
{"material": "amorphous SiO₂/largely crystalline HfO₂ with an oxide layer of Zr", "family": "dipole layers between amorphous silica and largely crystalline hafnia", "design": {"dopant": "Zr", "codopant": null, "share": 50}, "added_cations_1e14_per_cm2": {"Zr": 7.26}, "method": "Learned potentials made this structure. NEP89 quenched the two films, and PET-MAD relaxed them, and then, with every mass set to 25 u, melted the middle of the stack at 5000 K, held it at 3200 K for 4.5 ps, cooled it to 1400 K in 9 ps and then to 100 K, and relaxed it. r²SCAN at 500 eV (PAW, Γ point, dipole correction) then relaxed it for up to 12 steps, towards 0.12 eV/Å. Atoms tagged 0 stayed where the potentials put them, and those tagged 2 moved as one body. The undoped stacks' and crystalline oxides' values were calculated beforehand in the DFT code, with the same PAW files. A threshold shift is the vacuum step of a blank, which is the same stack with a layer of HfO₂, less this stack's.", "check_against_measurements": "This method missed its check: for six elements, differences between mean shifts were 0.32 V off, where 0.25 was allowed and predicting no change gives 0.44. That supports a large change's direction, and not its size. The other quantities are unchecked. No measured shift was compared for Zr.", "limits": "There is no silicon channel, gate metal or fixed charge, and the layer was put at the interface by hand. The potentials have no explicit long-range electrostatics. PET-MAD's energies favour large dipoles more than r²SCAN's do, so it probably exaggerates differences between layers. The slab's free faces can set its gap. The melt's height is fixed by an assumed volume for each oxide, which the added thickness mostly repeats.", "note": "This is one small glass. Its step scatters from glass to glass by 0.6 to 1.2 V, depending on the layer, so only the mean of many is a prediction. A state's shares are as the DFT code divides it among the atoms, and another division would give other shares.", "zero_of_the_shifts": "The blank only adds HfO₂ to HfO₂, which should shift nothing, yet its vacuum step lies 0.26 ± 0.05 V from that of the stack with no layer, for an unknown cause. So the zero of these shifts is unsure by about that much, and those from the blank were mostly more negative than the measured ones. This layer's mean shift is negative from the blank and positive from the stack with no layer, so the calculation doesn't show which way it moves a threshold.", "threshold_shift_of_all_cells_V": {"mean": -0.075, "standard_error": 0.065, "cells": 125, "mean_from_the_stack_with_no_layer": 0.199}, "r2SCAN": {"vacuum_step_hafnia_less_silica_eV": -2.647, "slab_gap_eV": 3.704, "highest_filled_state_shares": {"O": 0.96, "Si": 0.03, "Hf": 0.0, "Zr": 0.01}, "lowest_empty_state_shares": {"O": 0.42, "Si": 0.0, "Hf": 0.58, "Zr": 0.01}, "threshold_shift_V": 0.741, "largest_force_left_eV_per_angstrom": 0.145, "dopants": {"Zr": {"effective_coordination_number": 5.29, "oxygen_bond_angstrom": 2.09, "share_of_its_oxygens_on_Si": 0.19, "share_of_its_oxygens_on_Hf": 0.72}}, "Si_O_Si_bridges": 44, "oxygens_on_one_Si": 8, "O_O_bonds": 0}, "structure_from_the_learned_potentials": {"cell_angstrom": [10.5, 10.5, 29.0], "elements": "O O O O O Si O Si O O O O Si O Si O Si O Si O O O O Si O Si Si Si O Si O O O Si O Si Si O Si Si O O Si O O Si O Si O O O O O O O Si Si O O O O Si O O O O O O Si O O Si O Hf O O O O Hf Hf O O Hf O O Hf O O Hf O Hf O O O O O Hf O Hf O O O O O O O Hf O O O Hf Hf Hf O O Hf O Hf Hf O O O Hf Hf Hf O O O O O O Hf Hf Hf O O Hf O O O O O O Hf Zr Zr Zr O Zr Zr O O O O Zr O O O O O O Zr O Zr O O O O", "tags": "000101110101011001100000000101101110000000101101110011000101111110111101122221211211221121212222121122221221211221121212221111222112111211111212111111111111111111111111", "positions_angstrom": [[1.98, 3.914, 7.829], [7.871, 2.614, 7.946], [5.545, 5.747, 6.45], [8.033, 6.78, 11.678], [4.013, 0.08, 5.87], [1.962, 1.545, 11.704], [3.954, 6.097, 9.733], [1.161, 4.569, 11.511], [9.98, 6.447, 5.069], [8.717, 2.013, 13.013], [4.756, 4.007, 8.218], [5.675, 0.964, 10.568], [0.583, 4.335, 8.558], [7.301, 9.875, 9.3], [4.029, 7.569, 10.48], [0.914, 9.46, 8.808], [7.845, 2.907, 6.331], [1.377, 2.98, 11.308], [2.333, 10.056, 9.282], [8.814, 4.104, 5.81], [8.344, 1.584, 5.496], [6.611, 7.559, 8.128], [1.002, 4.284, 5.415], [5.262, 9.753, 6.486], [1.362, 9.98, 6.294], [8.335, 0.04, 6.018], [10.143, 5.045, 5.909], [10.012, 1.186, 13.558], [5.351, 8.254, 5.863], [7.656, 5.274, 11.134], [1.854, 9.891, 15.296], [2.798, 0.661, 8.122], [8.563, 4.329, 10.096], [7.246, 0.423, 10.546], [3.518, 1.631, 12.241], [9.176, 7.733, 5.707], [5.084, 4.227, 6.649], [10.095, 8.07, 7.004], [2.203, 3.553, 6.24], [0.196, 9.522, 7.359], [6.27, 3.27, 6.081], [4.989, 9.603, 8.073], [4.906, 2.09, 11.49], [9.394, 0.018, 7.273], [0.819, 0.903, 12.634], [4.864, 4.714, 9.707], [2.123, 1.965, 5.936], [3.082, 6.284, 13.007], [8.844, 9.706, 16.542], [6.273, 5.288, 10.27], [6.756, 10.362, 6.358], [8.835, 9.25, 5.089], [3.79, 7.416, 12.076], [1.841, 1.738, 16.769], [10.26, 2.956, 8.731], [2.582, 0.539, 6.523], [6.294, 7.138, 6.58], [3.074, 8.685, 9.773], [7.734, 7.048, 5.899], [7.567, 4.385, 12.49], [8.279, 1.666, 10.272], [7.386, 2.941, 13.175], [6.995, 3.14, 14.716], [0.157, 4.946, 12.739], [2.106, 0.514, 10.511], [10.331, 5.324, 7.511], [4.518, 3.438, 10.668], [0.8, 5.074, 9.994], [8.724, 2.898, 9.302], [6.027, 2.294, 12.615], [3.7, 4.014, 5.832], [6.116, 8.835, 8.987], [5.283, 0.216, 16.231], [1.831, 7.432, 22.404], [5.328, 0.75, 23.931], [0.08, 1.063, 22.105], [5.328, 3.557, 23.869], [8.741, 7.761, 20.339], [8.832, 2.182, 22.399], [1.858, 1.147, 18.716], [9.357, 4.66, 15.608], [1.828, 0.75, 23.926], [3.588, 3.953, 19.767], [6.951, 8.606, 14.482], [5.332, 8.81, 23.877], [5.332, 7.434, 22.408], [1.875, 9.971, 20.13], [3.492, 10.471, 18.096], [3.582, 10.098, 23.503], [0.272, 7.413, 18.924], [0.082, 10.1, 23.501], [5.501, 8.249, 10.352], [3.58, 1.064, 22.111], [8.831, 5.997, 23.929], [5.326, 5.996, 23.931], [7.085, 8.842, 21.926], [0.227, 5.922, 14.518], [0.08, 6.316, 22.109], [8.955, 0.699, 17.943], [5.39, 7.747, 20.144], [1.829, 5.996, 23.924], [3.58, 6.317, 22.109], [1.827, 3.557, 23.864], [7.08, 6.318, 22.116], [1.811, 2.44, 20.306], [3.574, 3.586, 21.914], [0.078, 4.846, 23.493], [5.356, 10.285, 19.965], [0.08, 8.837, 21.923], [5.323, 4.988, 19.7], [0.012, 3.763, 19.824], [3.577, 4.846, 23.495], [5.329, 2.182, 22.402], [8.861, 5.048, 20.217], [4.036, 5.523, 14.082], [7.082, 10.1, 23.507], [5.427, 2.456, 20.284], [1.829, 2.182, 22.395], [7.053, 9.026, 19.781], [1.834, 8.808, 23.872], [8.829, 3.558, 23.868], [0.076, 3.588, 21.91], [1.655, 6.19, 17.855], [8.95, 6.418, 18.789], [0.014, 9.148, 19.833], [8.755, 2.519, 20.221], [7.079, 3.591, 21.916], [7.081, 1.067, 22.117], [8.832, 8.809, 23.881], [5.183, 7.905, 16.93], [3.556, 5.254, 17.666], [7.079, 4.847, 23.5], [7.112, 3.763, 19.804], [3.698, 9.038, 19.705], [8.834, 10.241, 19.817], [8.835, 0.751, 23.928], [6.599, 9.172, 16.36], [1.826, 4.96, 19.678], [2.89, 7.533, 18.794], [7.005, 10.413, 18.119], [0.621, 7.22, 16.316], [3.589, 8.84, 21.921], [10.364, 4.962, 18.08], [8.832, 7.436, 22.409], [5.327, 1.222, 18.527], [8.16, 8.46, 12.958], [0.256, 3.137, 16.367], [0.315, 10.27, 18.105], [5.491, 6.232, 17.953], [7.58, 3.851, 16.382], [5.697, 4.924, 16.362], [9.569, 10.152, 13.954], [7.431, 5.164, 18.132], [7.407, 7.745, 18.152], [3.292, 0.671, 15.847], [1.635, 4.729, 15.903], [6.753, 2.657, 18.08], [2.594, 5.165, 11.945], [0.104, 2.315, 18.4], [0.154, 2.101, 14.733], [8.846, 2.255, 16.666], [0.057, 9.049, 15.504], [7.696, 10.032, 11.823], [3.815, 4.381, 15.658], [9.673, 7.615, 14.162], [3.641, 2.494, 18.423], [1.847, 6.875, 13.84], [3.795, 2.496, 15.18]]}, "structure_after_r2SCAN": {"cell_angstrom": [10.5, 10.5, 29.0], "elements": "O O O O O Si O Si O O O O Si O Si O Si O Si O O O O Si O Si Si Si O Si O O O Si O Si Si O Si Si O O Si O O Si O Si O O O O O O O Si Si O O O O Si O O O O O O Si O O Si O Hf O O O O Hf Hf O O Hf O O Hf O O Hf O Hf O O O O O Hf O Hf O O O O O O O Hf O O O Hf Hf Hf O O Hf O Hf Hf O O O Hf Hf Hf O O O O O O Hf Hf Hf O O Hf O O O O O O Hf Zr Zr Zr O Zr Zr O O O O Zr O O O O O O Zr O Zr O O O O", "tags": "000101110101011001100000000101101110000000101101110011000101111110111101122221211211221121212222121122221221211221121212221111222112111211111212111111111111111111111111", "positions_angstrom": [[1.98, 3.914, 7.829], [7.871, 2.614, 7.946], [5.545, 5.747, 6.45], [8.104, 6.748, 11.638], [4.013, 0.08, 5.87], [2.044, 1.576, 11.668], [3.991, 6.122, 9.709], [1.212, 4.543, 11.44], [9.98, 6.447, 5.069], [8.813, 1.977, 12.916], [4.756, 4.007, 8.218], [5.706, 0.984, 10.45], [0.583, 4.335, 8.558], [7.338, 9.859, 9.25], [4.052, 7.593, 10.453], [0.914, 9.46, 8.808], [7.845, 2.907, 6.331], [1.519, 2.987, 11.132], [2.324, 10.06, 9.284], [8.814, 4.104, 5.81], [8.344, 1.584, 5.496], [6.611, 7.559, 8.128], [1.002, 4.284, 5.415], [5.262, 9.753, 6.486], [1.362, 9.98, 6.294], [8.335, 0.04, 6.018], [10.143, 5.045, 5.909], [10.038, 1.102, 13.522], [5.351, 8.254, 5.863], [7.685, 5.25, 11.118], [1.95, 9.79, 15.148], [2.798, 0.661, 8.122], [8.565, 4.297, 10.089], [7.264, 0.416, 10.48], [3.607, 1.6, 12.146], [9.176, 7.733, 5.707], [5.084, 4.227, 6.649], [10.095, 8.07, 7.004], [2.203, 3.553, 6.24], [0.196, 9.522, 7.359], [6.27, 3.27, 6.081], [4.989, 9.603, 8.073], [4.978, 2.094, 11.407], [9.394, 0.018, 7.273], [0.998, 1.188, 12.824], [4.89, 4.735, 9.69], [2.123, 1.965, 5.936], [3.089, 6.299, 12.95], [8.961, 9.901, 16.286], [6.295, 5.3, 10.277], [6.756, 10.362, 6.358], [8.835, 9.25, 5.089], [3.802, 7.445, 12.052], [1.948, 1.65, 16.579], [10.26, 2.956, 8.731], [2.582, 0.539, 6.523], [6.294, 7.138, 6.58], [3.088, 8.697, 9.756], [7.734, 7.048, 5.899], [7.622, 4.365, 12.49], [8.322, 1.637, 10.248], [7.47, 2.887, 13.112], [7.113, 2.989, 14.674], [0.217, 4.825, 12.702], [2.003, 0.432, 10.573], [10.331, 5.324, 7.511], [4.561, 3.467, 10.664], [0.781, 5.105, 9.975], [8.734, 2.881, 9.287], [6.123, 2.254, 12.52], [3.7, 4.014, 5.832], [6.127, 8.841, 8.97], [5.427, 0.228, 16.182], [1.948, 7.299, 22.223], [5.445, 0.616, 23.751], [0.197, 0.929, 21.924], [5.444, 3.423, 23.689], [8.866, 7.637, 20.178], [8.948, 2.049, 22.218], [1.997, 1.003, 18.521], [9.394, 4.607, 15.484], [1.945, 0.616, 23.746], [3.64, 3.759, 19.613], [7.05, 8.598, 14.399], [5.449, 8.676, 23.697], [5.448, 7.3, 22.227], [2.042, 9.763, 19.929], [3.579, 10.309, 17.879], [3.698, 9.964, 23.322], [0.514, 7.226, 18.923], [0.199, 9.966, 23.32], [5.524, 8.274, 10.351], [3.697, 0.93, 21.931], [8.948, 5.864, 23.748], [5.443, 5.862, 23.75], [7.201, 8.708, 21.746], [0.238, 5.867, 14.425], [0.197, 6.182, 21.928], [9.131, 0.712, 17.889], [5.583, 7.608, 19.926], [1.946, 5.862, 23.744], [3.697, 6.183, 21.928], [1.944, 3.423, 23.683], [7.197, 6.184, 21.935], [1.948, 2.271, 20.147], [3.691, 3.452, 21.733], [0.195, 4.712, 23.313], [5.46, 10.147, 19.735], [0.197, 8.703, 21.742], [5.32, 4.882, 19.613], [0.066, 3.667, 19.664], [3.693, 4.713, 23.314], [5.446, 2.048, 22.222], [8.951, 4.937, 20.021], [4.045, 5.514, 14.003], [7.199, 9.966, 23.326], [5.528, 2.333, 20.128], [1.946, 2.048, 22.215], [7.236, 8.978, 19.583], [1.95, 8.674, 23.692], [8.946, 3.424, 23.687], [0.192, 3.454, 21.73], [1.73, 6.034, 17.701], [9.07, 6.364, 18.59], [0.157, 9.017, 19.664], [8.816, 2.396, 19.979], [7.195, 3.457, 21.736], [7.197, 0.934, 21.937], [8.949, 8.675, 23.7], [5.503, 7.984, 17.072], [3.558, 4.987, 17.534], [7.195, 4.714, 23.319], [7.14, 3.727, 19.625], [3.875, 8.9, 19.452], [9.006, 10.157, 19.716], [8.952, 0.617, 23.748], [6.845, 9.224, 16.261], [1.893, 4.813, 19.542], [3.254, 7.266, 18.503], [7.204, 10.506, 18.033], [0.636, 7.171, 16.286], [3.706, 8.706, 21.741], [10.45, 4.85, 17.91], [8.948, 7.302, 22.228], [5.427, 1.126, 18.288], [8.231, 8.452, 12.849], [0.245, 3.086, 16.295], [0.434, 10.143, 17.952], [5.288, 6.191, 17.928], [7.532, 3.931, 16.28], [5.674, 4.978, 16.224], [9.724, 9.99, 13.628], [7.4, 5.284, 18.057], [7.933, 7.968, 17.906], [3.386, 0.59, 15.665], [1.664, 4.649, 15.765], [6.568, 2.79, 17.876], [2.615, 5.193, 11.874], [0.289, 2.202, 18.263], [-0.154, 1.711, 14.982], [8.824, 2.494, 16.946], [0.137, 9.01, 15.368], [7.646, 10.028, 11.78], [3.861, 4.275, 15.502], [9.676, 7.539, 14.141], [3.712, 2.322, 18.253], [1.848, 6.872, 13.789], [3.898, 2.404, 14.981]]}, "run_times": ["melt and quench of 2 cells with the learned potential PET-MAD, 64 runs (168 atoms): 2,068 to 5,684 s each on 4 vCPUs (AMD EPYC, Intel Xeon).", "r²SCAN relaxation, 127 runs (168 atoms): 86 to 1,013 s each on 16 vCPUs (AMD EPYC, Intel Xeon).", "HSE06 single point, 4 runs (168 atoms): 453 to 601 s each on 16 vCPUs (AMD EPYC)."]}